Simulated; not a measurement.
{"formula": "AgIn3As2Te2", "space_group": "P-4m2", "property": "surface energy and work function", "of": {"face": "(1 0 1)", "terminations": ["As, with In at 0.48 Å and Te at 1.03 Å beneath it as cut", "In, with As at 0.48 Å and Ag at 0.97 Å beneath it as cut"]}, "method": {"name": "r²SCAN+rVV10 on a slab", "program": "dft", "known_error": "In our r²SCAN tests, work functions were 0.2 eV too low on average and up to 0.7 (37 faces of 16 crystals), and five elements' mean surface energies within 21% of measurement; compounds' are untested."}, "notes": ["The surface stress is rough: in our test on one face of a metal, it went from 0.8 to 1.9 N/m with the mesh and the thickness.", "The cut breaks 3.4 In–As (2.65 Å), 1.7 Ag–Te (2.75 Å) and 1.7 In–Te (2.80 Å) bonds per nm², for the two new faces together.", "The slab's two sides differ, so its energy and stress are their means, and any pair of numbers is in the order of the terminations.", "The slab is bare and stoichiometric. A learned potential (PET-OMat) chose its cut and starting positions, from which r²SCAN+rVV10 relaxed it, with its middle held. A reconstruction may have been missed, and no other thickness was tried.", "The values leave out spin–orbit coupling.", "The remaining notes are on the crystal's structure and ground state.", "r²SCAN+rVV10 puts Cu's and Ag's filled d levels too high, so such a compound's gap is typically 0.6 to 1.1 eV too narrow, and can close."], "structure": {"cell": {"a": 4.389, "c": 12.742}, "sites": [["Ag", "1a", 0, 0, 0], ["In", "1d", 0, 0, 0.5], ["In", "2f", 0.5, 0.5, 0.2669], ["As", "2g", 0, 0.5, 0.3833], ["Te", "2g", 0, 0.5, 0.8693]], "relaxed_in": "r²SCAN+rVV10", "starting_structure": "a calculated one, made by putting other elements into a structure from the Materials Project or the Crystallography Open Database and relaxing it with the learned potential PET-OMat", "slab": {"atoms": 24, "thickness_A": 12.4, "surface_cell": {"a": 4.39, "b": 13.48, "gamma": 90.0}}}, "values": {"mean_surface_energy_J_per_m2": 0.65, "work_function_eV": [5.46, 4.08], "mean_tensile_surface_stress_averaged_over_directions_N_per_m": 0.4, "outer_atoms_move_out_from_slab_middle_A": [{"As": 0.16}, {"In": -0.55}]}, "ground_state": {"method": "r²SCAN+rVV10", "program": "dft", "energy_above_hull_meV_per_atom": 10, "magnetic_order": "none"}, "notes_on_the_results": {"notes": ["Another cut of this face gives 0.7 J/m², as the mean of its two sides."]}, "run_times": {"this_property": ["The learned potential PET-OMat, first guess at the structure, which DFT may not use (8 atoms): 15 s on 4 vCPUs (Intel Xeon).", "The learned potential PET-OMat, screening and relaxations of candidate slabs, 3 runs (at most 112 atoms): from 34 s (1 face) to 5.0 min (14 faces) on 16 vCPUs (AMD EPYC), summing to 6.7 min.", "r²SCAN+rVV10 relaxation in a fixed cell, 3 runs (cell with vacuum): from 25 s (16 atoms, 36 k-points, 5 steps) to 82 s (24 atoms, 27 k-points, 6 steps) on 16 vCPUs, summing to 3.0 min.", "r²SCAN+rVV10 single point, 5 runs: from 62 s (16 atoms, 81 k-points, cell with vacuum) to 3.0 min (8 atoms, 1,040 k-points) on 4 vCPUs, summing to 10 min.", "r²SCAN+rVV10 single point (24 atoms, 65 k-points, cell with vacuum): 5 s on one H100 GPU.", "r²SCAN+rVV10 single point with band energies (16 atoms, 81 k-points, bands at 10 k-points, cell with vacuum): 38 s on 4 vCPUs (AMD EPYC).", "r²SCAN+rVV10 relaxation in a fixed cell (24 atoms, 27 k-points, cell with vacuum, 6 steps): 2.3 min on 16 vCPUs (Intel Xeon).", "r²SCAN+rVV10 single point (24 atoms, 65 k-points, cell with vacuum): 99 s on 16 vCPUs (Intel Xeon).", "Together these used 4.4 vCPU-hours and 5 s of an H100.", "These runs were for 4 cuts of its faces together."]}}